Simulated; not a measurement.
{"material": "amorphous Si₉₃Ti₇ oxide", "family": "silicate glasses and oxynitrides", "design": {"base": "Si", "second": "Ti", "second_percent": 7, "third": null, "third_percent": 0, "fourth": null, "fourth_percent": 0, "nitrogen": 0}, "nominal_atomic_percent": {"O": 66.67, "Si": 31.0, "Ti": 2.33}, "method": "One cell of this glass, which learned potentials quenched from the melt and DFT then relaxed. One cell's values scatter about the glass's. Springs kept the hot anions from pairing. So fast a quench leaves more disorder than a real glass has, and the composition may really crystallise or unmix. VASP then calculated the cells in r²SCAN+rVV10 at one k-point, without spin. A learned potential proposes how the ions follow a strain or a field, and directions in which it slides are pinned. That can leave one cell's modulus a fifth too high. The moduli are Voigt's averages, an upper bound. Neighbours are counted within 1.32 times the cation's usual distance to its three nearest anions, and their means are over the cations. The mean bond length averages each kind of bond's median. The formation energy is from the elements' crystals and molecules, with no correction. The electrons' responses are plain r²SCAN's. The spectrum is of independent electrons on a finer mesh, with the empty bands raised by HSE06's shift. Tauc's line is fitted where α is 30,000 to 100,000 per cm, and no gap is given where it ends well below the cells' lowest transitions. The index is at 633 nm, from ε∞ in a finite field, with that spectrum's dispersion.", "check_against_measurements": {"summary": "Against measurements on dense films and bulk glasses of oxides and oxynitrides, this method's mean error, and its root-mean-square error in a change, were: density 1% low and 5% (45 cases); Young's modulus 18% low and 21% (29 cases); index 1% high and 3% (34 cases); dielectric constant κ 3% low and 37% (76 cases); Tauc gap 13% low and 23% (31 cases, and 1 with no value). Over amorphous materials of all sorts, they were 1% high and 2% for 50 bond lengths, and 1% high and 13% for 53 coordination numbers. No formation energy or thermal conductivity was compared.", "properties": {"density": {"bar": "met", "least_change_taken_as_resolved": "12%"}, "Young's modulus": {"bar": "missed, with an error in a change of 21% (23% among films), against a bar of 11% and 64% for predicting no change", "least_change_taken_as_resolved": "26%"}, "refractive index": {"bar": "missed, with an error in a change of 4.1% among films, against a bar of 3.5% and 19% for predicting no change", "least_change_taken_as_resolved": "7%"}, "dielectric constant κ": {"bar": "missed, with an error in a change of 37% (45% among films), against a bar of 15% and 90% for predicting no change", "least_change_taken_as_resolved": "45%"}, "Tauc gap": {"bar": "missed, with an error in a change of 23%, against a bar of 9% and 39% for predicting no change", "least_change_taken_as_resolved": "26%"}, "mean bond length": {"bar": "missed, with an error in a change of 2.7% among films, against a bar of 2% and 22% for predicting no change", "least_change_taken_as_resolved": "4%"}, "mean coordination number": {"bar": "missed, with an error in a change of 13% (15% among films), against a bar of 10% and 69% for predicting no change", "least_change_taken_as_resolved": "17%"}}}, "atoms_in_the_cell": {"O": 66, "Si": 31, "Ti": 2}, "density_g_per_cm3": 2.275, "youngs_modulus_gpa": 68.188, "mean_coordination": 4.061, "mean_bond_length_angstrom": 1.634, "formation_energy_ev_per_atom": -2.982, "bulk_modulus_gpa": 31.692, "shear_modulus_gpa": 29.87, "failures": [], "structure_from_the_learned_potential": {"cubic_cell_side_angstrom": 11.43, "positions_angstrom": {"O": [[4.8, 7.521, 6.644], [6.416, 2.125, 3.49], [6.707, 10.003, 8.322], [8.79, 3.784, 11.124], [8.265, 0.747, 8.008], [10.652, 1.004, 1.33], [6.843, 7.536, 1.532], [6.958, 4.962, 9.585], [1.282, 0.7, 10.445], [10.803, 7.512, 8.763], [8.832, 5.753, 2.205], [10.323, 9.664, 1.617], [0.482, 5.514, 7.623], [6.728, 5.105, 0.746], [4.596, 1.62, 5.286], [2.803, 4.427, 8.202], [7.702, 9.892, 1.784], [5.468, 5.318, 5.187], [8.631, 5.92, 4.753], [6.701, 7.689, 4.882], [8.364, 1.463, 0.587], [11.139, 1.056, 4.803], [6.962, 5.583, 7.152], [8.451, 1.308, 4.874], [0.989, 2.662, 8.755], [1.941, 1.779, 3.804], [0.433, 9.362, 6.926], [3.097, 9.477, 7.294], [6.324, 2.831, 10.971], [0.806, 10.993, 2.976], [8.864, 6.486, 11.334], [8.915, 8.353, 3.66], [10.373, 1.92, 10.353], [9.095, 7.997, 6.256], [1.712, 4.18, 2.698], [5.988, 0.702, 1.061], [10.601, 3.49, 1.135], [3.532, 0.161, 0.344], [4.069, 7.171, 4.184], [7.294, 3.429, 5.662], [7.395, 7.493, 8.836], [9.252, 5.531, 8.317], [11.144, 5.219, 10.143], [4.405, 0.322, 2.972], [3.245, 1.914, 7.557], [1.573, 6.611, 3.433], [9.534, 9.906, 8.562], [9.652, 10.887, 6.218], [6.718, 0.468, 10.054], [2.689, 7.033, 8.177], [2.148, 2.161, 1.136], [10.883, 5.047, 3.748], [2.026, 8.441, 5.138], [4.829, 8.37, 9.073], [0.114, 5.942, 1.368], [8.708, 3.527, 3.512], [9.605, 10.921, 3.452], [10.985, 0.623, 8.233], [1.876, 11.042, 5.438], [5.681, 0.887, 7.586], [6.687, 9.059, 10.825], [3.197, 2.424, 10.138], [4.01, 2.902, 2.941], [5.112, 9.69, 1.409], [5.238, 3.472, 7.12], [2.403, 5.87, 5.867]], "Si": [[4.704, 1.956, 6.869], [10.781, 5.887, 8.733], [2.564, 1.362, 11.225], [2.518, 6.984, 4.661], [1.866, 9.607, 6.227], [6.54, 9.035, 0.996], [2.587, 2.893, 8.679], [6.894, 1.376, 11.37], [7.772, 6.291, 1.077], [8.314, 7.493, 4.942], [1.156, 0.488, 4.293], [9.02, 9.531, 2.604], [10.877, 11.117, 2.127], [6.416, 8.711, 9.263], [9.797, 2.263, 0.41], [4.854, 1.734, 3.69], [2.09, 5.691, 7.466], [9.704, 0.359, 4.899], [9.615, 11.331, 7.815], [2.423, 2.77, 2.605], [0.702, 5.427, 2.768], [0.185, 1.461, 9.479], [6.811, 0.181, 8.484], [7.682, 2.619, 4.346], [7.7, 5.926, 8.538], [9.29, 5.032, 3.577], [7.222, 4.159, 10.949], [5.295, 6.936, 5.218], [3.849, 8.112, 7.811], [6.235, 4.442, 6.306], [4.7, 11.27, 1.437]], "Ti": [[10.266, 5.16, 0.295], [10.297, 8.652, 7.506]]}}, "structure_relaxed_by_dft": {"cubic_cell_side_angstrom": 11.387, "positions_angstrom": {"O": [[4.78, 7.514, 6.629], [6.402, 2.078, 3.447], [6.676, 9.951, 8.27], [8.743, 3.744, 11.113], [8.223, 0.745, 7.956], [10.62, 0.993, 1.314], [6.817, 7.496, 1.536], [6.931, 4.916, 9.552], [1.265, 0.695, 10.388], [10.769, 7.472, 8.797], [8.806, 5.712, 2.196], [10.3, 9.613, 1.611], [0.473, 5.517, 7.559], [6.685, 5.065, 0.763], [4.568, 1.619, 5.247], [2.791, 4.432, 8.157], [7.665, 9.851, 1.812], [5.421, 5.316, 5.161], [8.619, 5.877, 4.745], [6.698, 7.666, 4.878], [8.325, 1.426, 0.602], [11.092, 1.072, 4.782], [6.932, 5.561, 7.12], [8.402, 1.282, 4.88], [0.966, 2.684, 8.725], [1.93, 1.824, 3.788], [0.441, 9.349, 6.946], [3.107, 9.491, 7.296], [6.274, 2.788, 10.949], [0.828, 10.965, 2.971], [8.819, 6.433, 11.275], [8.918, 8.309, 3.666], [10.308, 1.909, 10.301], [9.081, 7.951, 6.271], [1.757, 4.219, 2.644], [5.954, 0.647, 1.063], [10.563, 3.476, 1.147], [3.507, 0.141, 0.318], [4.066, 7.206, 4.15], [7.239, 3.416, 5.612], [7.37, 7.455, 8.816], [9.221, 5.493, 8.283], [11.122, 5.131, 10.089], [4.349, 0.3, 2.959], [3.195, 1.91, 7.505], [1.556, 6.646, 3.406], [9.502, 9.872, 8.561], [9.623, 10.816, 6.192], [6.69, 0.448, 10.009], [2.662, 7.034, 8.141], [2.131, 2.149, 1.119], [10.873, 5.019, 3.717], [2.021, 8.446, 5.144], [4.809, 8.333, 9.078], [0.112, 5.948, 1.336], [8.7, 3.483, 3.493], [9.584, 10.882, 3.437], [10.946, 0.63, 8.178], [1.875, 11.044, 5.441], [5.632, 0.877, 7.55], [6.689, 9.04, 10.796], [3.187, 2.417, 10.085], [4.019, 2.893, 2.885], [5.065, 9.612, 1.411], [5.202, 3.46, 7.093], [2.414, 5.873, 5.82]], "Si": [[4.662, 1.947, 6.829], [10.749, 5.848, 8.703], [2.548, 1.352, 11.165], [2.515, 7.007, 4.627], [1.868, 9.612, 6.235], [6.512, 8.996, 1.007], [2.566, 2.899, 8.635], [6.858, 1.334, 11.338], [7.738, 6.25, 1.08], [8.309, 7.453, 4.949], [1.163, 0.523, 4.282], [9.0, 9.485, 2.606], [10.858, 11.07, 2.114], [6.398, 8.677, 9.241], [9.747, 2.25, 0.409], [4.833, 1.714, 3.651], [2.084, 5.694, 7.414], [9.67, 0.354, 4.887], [9.576, 11.282, 7.783], [2.426, 2.788, 2.57], [0.721, 5.441, 2.735], [0.171, 1.465, 9.429], [6.772, 0.174, 8.436], [7.652, 2.587, 4.317], [7.669, 5.89, 8.509], [9.277, 4.991, 3.565], [7.171, 4.117, 10.922], [5.275, 6.939, 5.198], [3.835, 8.109, 7.802], [6.191, 4.431, 6.271], [4.65, 11.19, 1.429]], "Ti": [[10.234, 5.13, 0.284], [10.278, 8.61, 7.529]]}}, "run_times": ["melt and quench on the learned potential PET-MAD-S 1.6 (with VASP's single points, to correct its pressure), 6 runs (99 to 102 atoms): 4,328 to 8,093 s each on 4 vCPUs (AMD EPYC).", "r²SCAN+rVV10 relaxation in VASP, 6 runs (99 to 102 atoms): 255 to 990 s each on 16 vCPUs (AMD EPYC, Intel Xeon).", "r²SCAN response to a field in VASP, 4 runs (99 to 102 atoms): 1,385 to 2,159 s each on 16 vCPUs (AMD EPYC).", "r²SCAN+rVV10 force constants in VASP, 4 runs (99 to 102 atoms): 479 to 1,034 s each on 16 vCPUs (AMD EPYC, Intel Xeon).", "r²SCAN+rVV10 elastic constants in VASP, 6 runs (99 to 102 atoms): 635 to 1,922 s each on 16 vCPUs (AMD EPYC, Intel Xeon).", "HSE06 levels in VASP, 4 runs (99 to 102 atoms): 116 to 192 s each on 16 vCPUs (AMD EPYC, Intel Xeon).", "r²SCAN optical spectrum in VASP, 4 runs (99 to 102 atoms): 381 to 863 s each on 16 vCPUs (AMD EPYC, Intel Xeon).", "r²SCAN response to a field in VASP (again, by damped steps, as the Born charges had missed their sum rule), 3 runs (99 to 102 atoms): 1,153 to 2,859 s each on 16 vCPUs (AMD EPYC, Intel Xeon)."]}